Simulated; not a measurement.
{"material": "amorphous Co₆₅P₁₉Ta₁₆", "nominal_atomic_percent": {"Co": 65.0, "P": 19.0, "Ta": 16.0}, "how_its_cells_were_made": "The learned potential PET-OMat-S 1.0 cooled 4 melts of about 100 atoms (starting temperature 2100 to 2200 K) at 23 to 25 K/ps, with its pressure corrected to DFT's, to 45% of their starting temperature, and then to 300 K in a few ps. VASP, in r²SCAN at one k-point, with collinear spin from a ferromagnetic start, then relaxed each glass's atoms and volume at 0 K. So fast a quench leaves more disorder than a real glass has, and the composition may really crystallise or unmix.", "cell": "Number 3 of 4. One cell's values scatter about the glass's.", "atoms_in_the_cell": {"Co": 65, "P": 19, "Ta": 16}, "structure": {"method": "A learned potential's quench, relaxed in r²SCAN by VASP.", "cubic_cell_side_angstrom": 10.589, "positions_angstrom": {"Co": [[6.06, 6.79, 1.49], [3.76, 10.22, 1.18], [10.21, 7.94, 1.81], [4.1, 4.73, 7.46], [1.61, 5.97, 2.59], [0.49, 3.67, 1.82], [5.31, 8.53, 7.98], [8.58, 8.37, 3.62], [9.58, 1.64, 1.45], [7.82, 10.53, 2.14], [8.35, 0.19, 10.21], [5.21, 8.57, 10.52], [8.19, 1.7, 3.47], [0.24, 0.68, 9.79], [5.98, 8.07, 3.82], [9.3, 7.49, 7.6], [6.07, 0.25, 0.59], [8.51, 9.78, 7.93], [2.56, 5.91, 9.08], [9.38, 6.4, 9.99], [0.19, 3.56, 5.5], [7.95, 8.37, 0.82], [8.73, 4.02, 9.09], [1.93, 2.72, 10.2], [0.6, 7.94, 4.07], [4.41, 0.0, 9.21], [5.42, 4.47, 1.07], [4.13, 3.35, 4.17], [3.94, 2.31, 8.33], [0.63, 9.02, 8.02], [6.01, 6.28, 7.2], [8.19, 5.54, 6.41], [3.49, 7.14, 6.97], [2.53, 3.02, 6.31], [8.11, 3.93, 2.38], [3.7, 1.57, 2.78], [0.95, 6.93, 6.23], [9.93, 8.7, 9.91], [6.01, 2.14, 2.32], [7.4, 7.84, 9.18], [1.77, 2.66, 3.91], [8.84, 1.68, 8.4], [6.22, 2.06, 4.82], [1.25, 7.03, 0.27], [5.82, 4.61, 5.49], [0.92, 1.09, 5.55], [4.66, 9.21, 5.37], [6.95, 2.99, 7.16], [6.41, 1.51, 9.12], [3.55, 6.52, 0.89], [1.31, 9.52, 0.78], [2.44, 9.95, 3.42], [4.09, 8.21, 2.35], [5.96, 3.88, 9.16], [3.06, 7.55, 4.38], [0.6, 4.72, 10.04], [4.62, 5.77, 3.25], [9.81, 9.37, 5.81], [2.14, 0.53, 7.9], [10.4, 5.24, 7.71], [7.24, 10.23, 4.57], [8.17, 3.64, 4.89], [8.48, 6.37, 1.94], [7.4, 5.33, 0.16], [5.27, 10.54, 3.32]], "P": [[6.1, 4.01, 3.33], [6.59, 9.9, 9.18], [10.36, 5.63, 1.29], [1.92, 5.01, 7.18], [10.16, 2.76, 10.32], [6.14, 9.04, 1.9], [10.48, 0.35, 7.48], [2.45, 0.48, 10.11], [3.81, 9.89, 7.24], [1.93, 8.08, 2.23], [9.09, 3.56, 6.93], [7.64, 5.79, 8.55], [10.15, 2.56, 3.53], [3.65, 4.17, 9.84], [9.78, 10.04, 1.07], [4.98, 6.75, 5.32], [4.82, 2.88, 6.41], [0.66, 7.0, 8.75], [9.38, 7.15, 5.37]], "Ta": [[1.58, 1.33, 1.73], [6.07, 0.49, 6.86], [0.68, 2.76, 7.93], [8.78, 1.24, 5.86], [3.57, 1.0, 5.26], [2.99, 4.03, 1.91], [5.07, 6.34, 9.46], [10.29, 10.4, 3.51], [7.51, 2.63, 0.37], [10.13, 5.27, 3.85], [2.82, 8.5, 9.37], [4.44, 2.03, 0.28], [1.83, 9.28, 5.86], [2.46, 5.13, 4.78], [7.32, 6.07, 4.03], [7.2, 8.27, 6.19]]}}, "density": {"method": "The volume that VASP's r²SCAN gave after the learned potential's quench.", "known_error": "Against 31 measured amorphous metals it was 3% high on average, and its root-mean-square error in a change was 9%.", "g_per_cm3": 10.2}}